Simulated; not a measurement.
{"formula": "La2NiMnO6", "space_group": "C2/m", "property": "band gap", "method": {"name": "HSE06, without phonons or spin–orbit coupling", "program": "dft", "known_error": "In our tests on 44 magnetic insulators of 3d metals, HSE06 missed the measured gap, mostly an edge of absorption, by 0.7 eV on average, and was usually too wide."}, "notes": ["The least direct gap is taken within one spin.", "Excitations within a partly filled d shell can absorb light far below this gap.", "Coordinates of k are in the reciprocal axes of the conventional cell.", "The remaining notes are on the crystal's structure and ground state.", "r²SCAN+U can choose the wrong magnetic order, or give one to a crystal that really has none."], "structure": {"cell": {"a": 9.476, "b": 5.45, "c": 5.533, "beta": 125.46}, "sites": [["La", "4i", 0.2501, 0, 0.745], ["Ni", "2a", 0, 0, 0], ["Mn", "2d", 0, 0.5, 0.5], ["O", "4i", 0.2585, 0, 0.1876], ["O", "8j", 0.0386, 0.2564, 0.298]], "relaxed_in": "r²SCAN+U (U = 2.4 eV on Ni and 1.7 eV on Mn)", "starting_structure": "a calculated one from the Open Quantum Materials Database"}, "values": {"band_gap_eV": 2.62, "gap_type": "indirect", "valence_top_at": "zone-boundary point k = (1, 0, −0.5)", "conduction_bottom_at": "zone-boundary point k = (1, 0, 0)", "least_direct_gap_eV": 3.35, "least_direct_gap_at": "zone-boundary point k = (0, 0, 0.5)", "sizes_of_the_largest_moments_within_atomic_spheres_μB": {"Mn": 2.72, "Ni": 1.67}}, "measured": ["Measured on La2NiMnO6 (phase not stated): band gap 1.08 eV (direct).", "Measured on La2NiMnO6 (monoclinic B-site ordered double perovskite, P21/c): band gap 1.42 eV (ceramic, UV-visible absorption).", "Measured on La2NiMnO6 (double perovskite): ordered moment 3 μB (ceramic, for Mn, neutron diffraction).", "Measured on La2NiMnO6 (double perovskite): ordered moment 1.9 μB (ceramic, for Ni, neutron diffraction)."], "ground_state": {"method": "r²SCAN+U", "program": "dft", "energy_above_hull_meV_per_atom": 0, "band_gap_eV": 1.73, "magnetic_order": "ferromagnetic"}, "notes_on_the_results": {"notes": ["Both edges belong to the majority spin."]}, "run_times": {"this_property": ["HSE06 single point with band energies (10 atoms, 4×4×4 k-mesh, bands at 3 k-points, spin-polarised): 49 s on 16 vCPUs (Intel Xeon)."]}}